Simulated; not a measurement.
{"formula": "Cd2Re2O7", "space_group": "I-4m2", "property": "relaxed structure and ground state", "method": {"name": "optB86b-vdW", "program": "VASP 6.6.1", "in_general": "The crystal is relaxed with density functional theory in VASP, a plane-wave PAW code, using optB86b-vdW, a nonlocal van der Waals functional, with spin. DFT starts from a learned potential's guess (PET-MAD or PET-OMat) where that lies near the starting structure, and from the starting structure too where the guess goes far. A few collinear magnetic orders are tried wherever a moment survives, and the relaxation keeps the starting symmetry unless such an order lowers it. All this is at 0 K, for perfectly ordered crystals, without zero-point energy, spin–orbit coupling or a Hubbard U. VASP gives the energies, forces and stresses, and our own optimiser moves the atoms and the cell, with the stress corrected for the finite cutoff."}, "structure": {"cell": {"a": 7.263, "c": 10.316}, "sites": [["Cd", "8i", 0.2389, 0, 0.8632], ["Re", "8i", 0.2504, 0, 0.3755], ["O", "2a", 0, 0, 0], ["O", "2c", 0, 0.5, 0.25], ["O", "4e", 0, 0, 0.2932], ["O", "4f", 0, 0.5, 0.581], ["O", "8g", 0.3201, 0.3201, 0], ["O", "8h", 0.299, 0.799, 0.25]], "relaxed_in": "optB86b-vdW", "starting_structure": "a measured one from the Crystallography Open Database", "before_relaxation": {"space_group": "Fd-3m", "origin_choice": 2, "cell": {"a": 10.219}, "sites": [["Cd", "16c", 0, 0, 0], ["Re", "16d", 0.5, 0.5, 0.5], ["O", "8a", 0.125, 0.125, 0.125], ["O", "48f", 0.4411, 0.125, 0.125]]}}, "values": {"volume_Å3_per_atom": 12.37, "density_g_per_cm3": 8.66, "formation_energy_eV_per_atom": -1.507, "band_gap_eV": 0.0, "magnetic_order": "none"}, "measured": ["Measured at an unlisted temperature, in space group Fd-3m: a = 10.219 Å (Donohue et al., Inorganic Chemistry 4, 1152, 1965; COD 4344503). The relaxed volume is 2.0% larger. The relaxed crystal is less symmetric than the measured one: its cell's shape differs by strains of up to 0.3%, and its atoms are displaced by up to 0.23 Å."], "notes_on_the_results": {"notes": ["Relaxed Cd₂Re₂O₇: space group I-4m2, 22 atoms in the primitive cell, 12.37 Å³ per atom, 8.66 g/cm³", "The crystal began in space group Fd-3m with 22 atoms in the primitive cell, and lost some of that symmetry.", "Neighbours: Cd has 8 O (5 at 2.23 to 2.48 and 3 at 2.78 to 2.94 Å). Re has 6 O at 1.87 to 2.01 Å [ReO₆ octahedron, angles 83 to 96°]. O1 and O2 have 4 Cd at 2.23 to 2.24 Å. O3 and O6 have 2 Re at 1.98 to 2.01 Å (130 to 133° apart) and 2 Cd at 2.37 to 2.48 Å. O4 and O5 have 2 Re at 1.87 to 1.90 Å (146 to 152° apart) and 2 Cd at 2.78 to 2.94 Å. The shortest Cd–Cd distance is 3.47 Å, Cd–Re 3.52 Å and Re–Re 3.63 Å.", "Formation energy: −1.507 eV per atom, from hcp Cd (space group P6_3/mmc), hcp Re (space group P6_3/mmc) and O₂ molecules.", "Magnetism: no moments. This structure was reached by a start whose moments died as it relaxed, and no other start with spin was tried on it.", "This is the lowest state found from 14 collinear starts. On the structure relaxed from parallel spins, rougher runs with fewer k-points give the states these energies in meV per Re, by the share of Re–Re pairs that are opposed: 1/3 at 3.63 Å and 2/3 at 6.29 Å (0.5 μB on Re), −3.1; parallel (0.3 μB on Re), 0; 2/3 at 3.63 Å and 2/3 at 6.29 Å (0.4 μB on Re), +4.6; half at 3.63 Å and half at 6.29 Å (0.3 μB on Re), +4.8. With each relaxed and with the full k-points, this state lies 121 meV per Re below parallel spins. Parallel spins relaxed to another structure, so that difference includes the change of structure. The list leaves out further states, from +13.6 up.", "Band gap (optB86b-vdW): none, as the valence and conduction bands overlap, by at least 0.30 eV. The density of states at the Fermi level, averaged over about 0.1 eV, is 0.22 per eV per atom."]}, "run_times": {"this_calculation": ["VASP, optB86b-vdW single point, 22 runs: from 46 s (22 atoms, 4×4×4 k-mesh, light settings) to 21 min (44 atoms, 96 k-points, spin-polarised) on 32 vCPUs, summing to 85 min.", "The learned potential PET-OMat, finite-difference Hessian to precondition DFT's relaxation, 5 runs: from 9 s to 11 s (both of those: 22 atoms) on 4 vCPUs, summing to 53 s.", "VASP, optB86b-vdW relaxation, 8 runs: from 2.5 min (22 atoms, 4×4×4 k-mesh, spin-polarised, 3 steps) to 1.8 h (44 atoms, 36 k-points, spin-polarised, 10 steps) on 32 vCPUs, summing to 5.8 h.", "VASP, optB86b-vdW single point with band energies (22 atoms, 200 k-points, bands at 234 k-points): 10 min on 32 vCPUs (AMD EPYC).", "Together these used 235 vCPU-hours."]}}